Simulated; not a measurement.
{"formula": "Ba3Zn2In3", "space_group": "Cmcm", "property": "relaxed structure and formation energy", "method": {"name": "r²SCAN", "program": "dft", "known_error": "On alloys and other crystals with few anions or none in our tests, it missed measured formation enthalpies by 0.05 eV per atom and volumes by 1.5% on average. Its competing phases and elements may have used any of our builds. Put on one zero, their energies agreed within 0.13 meV per atom in nine of ten, but about one magnetic run in fifty ended in another state."}, "notes": ["A learned potential took the relaxation's first steps, and DFT finished it. No distortion of lower symmetry was looked for, except any that an order of spins or orbitals brings, so the crystal may be unstable against one.", "The hull is built from a list of measured and predicted phases of these elements, in the same method. Most of those were relaxed by a learned potential and then loosely by DFT, which in a few left the potential's cell as it was.", "The states at the Fermi level are averaged over about 0.1 eV.", "A label such as Ba1 counts that element's sites, in the structure's order.", "The formation energy is relative to bcc Ba, hcp Zn and tetragonal In.", "Our list of phases has no other structure of this formula, so none was compared."], "structure": {"cell": {"a": 4.59, "b": 12.812, "c": 17.752}, "sites": [["Ba", "4c", 0, 0.1663, 0.25], ["Ba", "8f", 0, 0.4606, 0.1043], ["Zn", "8f", 0, 0.2439, 0.6125], ["In", "4c", 0, 0.8747, 0.25], ["In", "8f", 0, 0.1782, 0.0355]], "relaxed_in": "r²SCAN", "before_relaxation": {"source": "a calculated one from the Alexandria database", "space_group": "Cmcm", "cell": {"a": 4.658, "b": 12.79, "c": 17.881}, "sites": [["Ba", "4c", 0, 0.162, 0.25], ["Ba", "8f", 0, 0.4557, 0.1054], ["Zn", "8f", 0, 0.2516, 0.6126], ["In", "4c", 0, 0.8715, 0.25], ["In", "8f", 0, 0.1725, 0.0348]]}}, "values": {"formation_energy_eV_per_atom": -0.453, "energy_above_hull_meV_per_atom": 42, "cohesive_energy_eV_per_atom": 2.48, "band_gap_eV": 0.0, "states_at_fermi_level_per_eV_per_atom": 0.54, "unenhanced_sommerfeld_coefficient_mJ_per_K2_per_mol_of_atoms": 1.28, "density_g_per_cm3": 5.65, "volume_Å3_per_atom": 32.62, "magnetic_order": "none", "dimensions_of_bonding": 3, "is_polar": false, "nearest_neighbours_Å": {"Zn–In": 2.76, "Ba–Zn": 3.49, "Ba–In": 3.52}, "neighbours": {"Ba1": "5 In (2 at 3.52, 1 at 3.74 and 2 at 3.81 Å), 4 Zn at 3.54 Å and 4 Ba at 4.35 Å", "Ba2": "3 Zn (2 at 3.49 and 1 at 3.79 Å), 7 In (2 at 3.63, 2 at 3.81 and 3 at 3.82 Å) and 3 Ba (1 at 3.84 and 2 at 4.35 Å)", "Zn": "4 In (1 at 2.76, 2 at 2.85 and 1 at 2.88 Å) and 5 Ba (2 at 3.49, 2 at 3.54 and 1 at 3.79 Å)", "In1": "2 Zn at 2.88 Å (116° apart) and 7 Ba (2 at 3.52, 4 at 3.63 and 1 at 3.74 Å)", "In2": "3 Zn (1 at 2.76 and 2 at 2.85 Å), 2 In at 3.20 Å and 6 Ba (3 at 3.81 and 3 at 3.82 Å)"}, "lowest_mixture_of_other_formulas": [{"formula": "BaIn", "space_group": "Cmcm", "share_of_atoms": 0.55, "formation_energy_eV_per_atom": -0.579, "structure_is_from": "the Materials Project"}, {"formula": "BaZn5", "space_group": "Cmcm", "share_of_atoms": 0.3, "formation_energy_eV_per_atom": -0.26, "structure_is_from": "the Materials Project"}, {"formula": "BaIn2", "space_group": "Imma", "share_of_atoms": 0.15, "formation_energy_eV_per_atom": -0.655, "structure_is_from": "the Materials Project"}], "energy_above_that_mixture_meV_per_atom": 42}, "notes_on_the_results": {"notes": ["The relaxed crystal is itself among the listed phases, one from Alexandria.", "No moments survive from a start with parallel spins."]}, "run_times": {"relaxation_and_ground_state": ["The learned potential PET-MAD, first guess at the structure, which DFT may not use (16 atoms): 14 s on 4 vCPUs (AMD EPYC).", "r²SCAN single point, 2 runs (16 atoms): 23 s (80 k-points, light settings) and 35 s (24 k-points, spin-polarised) on 4 vCPUs (AMD EPYC).", "r²SCAN single point, 2 runs (16 atoms): 13 s (192 k-points) and 16 s (80 k-points, spin-polarised, light settings) on 16 vCPUs (AMD EPYC).", "r²SCAN relaxation (16 atoms, 96 k-points, 6 steps): 21 s on 16 vCPUs (AMD EPYC).", "r²SCAN single point with band energies (16 atoms, 108 k-points, bands at 118 k-points): 34 s on 16 vCPUs (AMD EPYC).", "Together these used 27 vCPU-minutes."]}}